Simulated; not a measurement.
{"title": "On bare amorphous Al₂O₃, one Al atom takes 3 Cl and then 2 CO", "sort": "ligand addition", "process": "A model of a step in thermal atomic layer etching. Materials and reagents are varied systematically, so this pair needn't be a known or workable etch.", "surface": "bare amorphous Al₂O₃. The reacting atom is one of the top Al atoms, chosen for its low coordination. It starts with 3 O as neighbours.", "notation": "Each energy is that of its equation's right side less the left, so it's negative where energy is released. What isn't in square brackets is a gas.", "series": [{"series": "On oxides, a metal atom takes 3 Cl and then 2 CO", "what_changes": "the surface", "here": "bare amorphous Al₂O₃"}, {"series": "On bare amorphous Al₂O₃, one Al atom takes 3 Cl and then 2 of a neutral base", "what_changes": "the ligand", "here": "CO"}, {"series": "On bare amorphous Al₂O₃, one Al atom takes 3 Cl and then one CO after another", "what_changes": "their number", "here": 2}], "method": {"slab": "The slab was cut from a glass that the learned potential PET-MAD-S 1.6 quenched from the melt, and that r²SCAN+rVV10 relaxed to zero stress. Its lower part is held, and carries three split water molecules. That potential placed the water, and annealed the slab, and r²SCAN+rVV10 then chose among several forms. For this record DFT relaxed all but the 52 held atoms of the slab's 99 (Al₃₆H₆O₅₇), in a periodic cell of 10.36 by 10.70 Å at 90° (1.11 nm²) that is 30 Å high.", "dft": "Plane-wave PAW DFT in our DFT code, with a cutoff of 570 eV (around which the plane waves fade out), the Γ point alone, Gaussian smearing of 0.02 eV and a dipole correction. Each gas is one molecule in a box, at the same cutoff. Structures were converged on r²SCAN+rVV10's own forces, to 0.03 eV/Å unless a doubt says otherwise, by our optimiser, in which a learned potential only chooses the next point. Each energy is then a single point with a search for lower electronic states, magnetic ones included. The values in HSE06-D3(BJ), rev-vdW-DF2, RPBE and ωB97M-V are such single points on r²SCAN+rVV10's structures, and not those methods' own minima or saddles. RPBE has no dispersion term, so can put a state that dispersion binds, as it does a large adsorbed molecule, far too high.", "search": "Each changed surface was searched with the potential PET-MAD-S 1.6, learned from r²SCAN without spin, with D3(BJ) added, in 624 to 864 relaxations from random starts, short hot dynamics, ligands placed anew, hops of anions and hops of protons. Only forms in which every ligand is whole and bonded to the reacting atom, and no other metal atom has moved by over 1.6 Å, were counted. Those counts include a deeper search, from new starts and with more moves of anions, for the surface with 3 Cl and 1 CO on its Al atom and 3 H on its O atoms, the surface with 3 Cl and 2 CO on its Al atom and 3 H on its O atoms and the surface without its Al atom and with 3 H in its place. Some of its starts had the Cl and OH where other ligands' searches had put them. The vacancy was also searched without the limit on moves, which gained 0.1 eV at most. More starts were then made from these states' forms and their relatives' (with other ligands, or more or fewer, on this slab or a like one), and most were first relaxed and ranked with a second learned potential. Such a start led DFT to the given form of [the surface with 3 Cl and 1 CO on its Al atom and 3 H on its O atoms]. This record's counts and times leave out that ranking, and the starts that weren't kept. Molecules' shapes and spins were searched with the learned potential OrbMol-v2. DFT relaxed the lowest one or few of each, and its own lowest is given. A lower form may exist."}, "known_errors": ["This sort of step hasn't been checked against measurements on surfaces.", "A search with twice the effort and another seed led DFT to a form of one of the changed surfaces over 0.1 eV lower in 11 of 46 repeated cases (by up to 1.33 eV). Those repeats were made without any deeper search. On halides, slabs with 1.5 to 2.1 times the atoms changed 12 cases' energies by 0.076 eV on average (2.1% of their mean size), and by at most 0.22. VASP, on the same structures and where it found the same total moments, changed 26 cases' energies by 0.035 eV on average (1.3% of their mean size), and by at most 0.18. A finer k-mesh changed 24 cases' energies by 0.007 eV on average (0.2% of their mean size), and by at most 0.08.", "With two or more ligands on the atom, one search alone can miss a far lower form. ", "Molecules and crystals passed our check of the changes between like cases, against measured or tabulated enthalpies, which include the vibrations that these energies lack. r²SCAN+rVV10's mean errors, with their shares of the enthalpies' mean size, were 0.17 eV (5%) for 19 sublimations of halides, 0.10 eV (9%) for 13 gaseous dimers and adducts, 0.31 eV (33%) for 9 gas reactions that each exchange two to four F for Cl (half of it from InF₃ alone) and 0.33 eV (35%) for 4 reactions that form gaseous acetylacetonates. In the first two groups its values mostly lie above the enthalpies. On r²SCAN+rVV10's structures the four shares were 4, 8, 50 and 52% in HSE06-D3(BJ); 11, 10, 39 and 46% in rev-vdW-DF2; 43, 42, 41 and 53% in RPBE; 4, 5, 35 and 24% in ωB97M-V.", "Energies are electronic ones, extrapolated to no smearing, with no zero-point, thermal or entropy terms and no spin–orbit coupling. They hold for this slab and coverage, and the slab's size wasn't varied for this case.", "These are differences between minima. No barrier was calculated, nor any decomposition of the ligands, and each gas is the one written molecule, though some would condense or form larger ones."], "doubts": ["This is one patch of 1.1 nm² of one glass, whose sites differ from each other and from other patches'."], "values": [{"quantity": "energy to take up the last ligand", "definition": "[the surface with 3 Cl and 1 CO on its Al atom and 3 H on its O atoms] + CO → [the surface with 3 Cl and 2 CO on its Al atom and 3 H on its O atoms]", "eV": {"r²SCAN+rVV10": 0.36, "HSE06-D3(BJ)": 0.4, "rev-vdW-DF2": 0.29, "RPBE": 0.32, "ωB97M-V": 0.56}, "agreement": "The 4 methods with dispersion agree on the sign, and span 0.27 eV, or 75% of r²SCAN+rVV10's value. RPBE, without dispersion, has the same sign as r²SCAN+rVV10."}, {"quantity": "energy for the atom to leave with its ligands", "definition": "[the surface with 3 Cl and 2 CO on its Al atom and 3 H on its O atoms] → [the surface without its Al atom and with 3 H in its place] + AlCl₃(CO)₂", "eV": {"r²SCAN+rVV10": 2.25, "HSE06-D3(BJ)": 2.31, "rev-vdW-DF2": 2.07, "RPBE": 0.85, "ωB97M-V": 2.27}, "agreement": "The 4 methods with dispersion agree on the sign, and span 0.24 eV, or 11% of r²SCAN+rVV10's value. RPBE, without dispersion, has the same sign as r²SCAN+rVV10."}, {"quantity": "energy of the whole removal from this site", "definition": "[the starting surface] + 3 HCl + 2 CO → [the surface without its Al atom and with 3 H in its place] + AlCl₃(CO)₂", "eV": {"r²SCAN+rVV10": -3.08, "HSE06-D3(BJ)": -2.92, "rev-vdW-DF2": -2.75, "RPBE": -2.31, "ωB97M-V": -2.65}, "agreement": "The 4 methods with dispersion agree on the sign, and span 0.43 eV, or 14% of r²SCAN+rVV10's value. RPBE, without dispersion, has the same sign as r²SCAN+rVV10."}], "notes": ["In the search for the surface with 3 Cl and 1 CO on its Al atom and 3 H on its O atoms, the learned potential met a form 0.15 eV below the given one, in which a ligand was no longer bonded to the reacting atom, and which DFT didn't calculate. That form was passed over, so the state may be metastable.", "With 3 Cl and 1 CO, 1 proton lies under the surface, and no way there was calculated. So that state's energy isn't that of binding on top.", "With 3 Cl and 1 CO, 1 of the surface's own O has changed site. That state's energy includes this, on which the methods can differ much.", "With 3 Cl and 1 CO, the Al atom has moved 2.4 Å from its site, and is already partly removed.", "In the search for the surface with 3 Cl and 2 CO on its Al atom and 3 H on its O atoms, the learned potential met a form 0.73 eV below its own lowest, in which a ligand was no longer bonded to the reacting atom, and which DFT didn't calculate. That form was passed over, so the state may be metastable.", "With 3 Cl and 2 CO, 1 of the surface's own O has changed site. That state's energy includes this, on which the methods can differ much.", "With 3 Cl and 2 CO, the Al atom has moved 3.4 Å from its site, and is already partly removed.", "Around the vacancy, 1 of the surface's own O has changed site. That state's energy includes this, on which the methods can differ much.", "In r²SCAN+rVV10 the last CO's uptake costs energy. Only forms that hold it on this Al atom were counted, so that state may be a forced one, whose energy includes the cost of opening the site, or a lower form was missed. The bonds that tie the atom to the surface fall from 2 to 1."], "states": {"about": "All of these are r²SCAN+rVV10's, unless a key names another method. An atom's number is its place in the cell, and a bonded neighbour is any atom within about 1.3 times the sum of the covalent radii. A slab's gap and edges are those of the whole thin slab at its k-points, surface states and underside included, so they aren't the material's own. Where a molecule has no bound empty level, its LUMO is a state of its box. The dipole is the whole cell's, and is positive where its positive end is on top. Numbers differ from state to state. Positions are those of the reacting atom, its ligands and their bonded neighbours, or of the atoms around a vacancy, with the vacuum along +z.", "each": [{"state": "the starting surface", "formula": "Al₃₆H₆O₅₇", "bonded_neighbours_Å": {"Al88": "O71 1.67, O82 1.67, O61 1.76"}, "bonds_that_tie_it_to_the_surface_Å": {"Al88": [1.67, 1.67, 1.76]}, "bader_charges_e": {"Al88": 2.54}, "gap_eV": {"r²SCAN+rVV10": 4.33, "HSE06-D3(BJ)": 5.39}, "band_edges_from_the_vacuum_eV": {"r²SCAN+rVV10": {"highest_filled": -7.2, "lowest_empty": -2.87}, "HSE06-D3(BJ)": {"highest_filled": -8.03, "lowest_empty": -2.64}}, "dipole_e_Å": -0.65, "positions_Å": "O61 0.70 5.59 14.79; O71 -1.60 6.80 16.09; O82 1.18 8.15 15.52; Al88 -0.02 6.99 15.59"}, {"state": "the surface with 3 Cl and 1 CO on its Al atom and 3 H on its O atoms", "formula": "Al₃₆CH₉O₅₈Cl₃", "other_starts_relaxed_by_dft_lie_higher_by_eV": [0.11, 0.11, 0.16, 0.44, 0.47, 0.71, 0.87], "bonded_neighbours_Å": {"Al88": "O61 1.81, O90 1.84, C106 2.20, Cl105 2.20, Cl104 2.39, Cl103 2.46", "H100": "O69 0.97", "H101": "O67 0.98", "H102": "O82 0.96"}, "bonds_that_tie_it_to_the_surface_Å": {"Al88": [1.81, 1.84]}, "ligands'_bonds_to_metal_atoms_Å": ["Cl: Cl103–Al75 2.30, Cl103–Al88 2.46", "Cl: Cl104–Al88 2.39, Cl104–Al89 2.38", "Cl: Cl105–Al88 2.20", "CO: C106–Al88 2.20"], "rise_from_its_starting_place_Å": 1.05, "bader_charges_e": {"Al88": 2.55, "Cl103": -0.83, "Cl104": -0.82, "Cl105": -0.81, "C106": 1.09, "sum over the ligands": -2.53}, "gap_eV": {"r²SCAN+rVV10": 4.27, "HSE06-D3(BJ)": 5.62}, "dipole_e_Å": -0.43}, {"state": "the surface with 3 Cl and 2 CO on its Al atom and 3 H on its O atoms", "formula": "Al₃₆C₂H₉O₅₉Cl₃", "other_starts_relaxed_by_dft_lie_higher_by_eV": [0.3, 1.01, 1.05, 1.31], "bonded_neighbours_Å": {"Al88": "O81 1.82, C106 2.15, C104 2.21, Cl102 2.18, Cl101 2.31, Cl100 2.33", "H103": "O82 1.00", "H108": "O69 0.97", "H109": "O61 0.96"}, "bonds_that_tie_it_to_the_surface_Å": {"Al88": [1.82]}, "ligands'_bonds_to_metal_atoms_Å": ["Cl: Cl100–Al75 2.31, Cl100–Al88 2.33", "Cl: Cl101–Al88 2.31, Cl101–Al89 2.33", "Cl: Cl102–Al88 2.18", "CO: C104–Al88 2.21", "CO: C106–Al88 2.15"], "rise_from_its_starting_place_Å": 1.9, "bader_charges_e": {"Al88": 2.53, "Cl100": -0.82, "Cl101": -0.82, "Cl102": -0.77, "C104": 1.09, "C106": 1.07, "sum over the ligands": -2.53}, "gap_eV": {"r²SCAN+rVV10": 3.41, "HSE06-D3(BJ)": 4.79}, "band_edges_from_the_vacuum_eV": {"r²SCAN+rVV10": {"highest_filled": -6.83, "lowest_empty": -3.41}, "HSE06-D3(BJ)": {"highest_filled": -7.68, "lowest_empty": -2.88}}, "dipole_e_Å": -0.3, "positions_Å": "O61 1.31 7.75 15.42; O69 2.54 3.51 15.23; Al75 -1.34 2.31 15.39; O81 -1.65 4.14 15.73; O82 0.80 5.37 14.66; Al88 -1.28 4.46 17.49; Al89 -2.75 5.50 15.06; Cl100 -0.46 2.28 17.53; Cl101 -2.12 6.56 17.04; Cl102 -1.07 4.77 19.63; H103 0.71 6.34 14.87; C104 -3.27 3.68 18.04; O105 -4.24 3.30 18.46; C106 0.74 5.19 17.40; O107 1.78 5.54 17.62; H108 1.63 3.23 15.43; H109 0.77 8.53 15.58"}, {"state": "CO", "formula": "CO", "bader_charges_e": {"C1": 1.21}}, {"state": "the surface without its Al atom and with 3 H in its place", "formula": "Al₃₅H₉O₅₇", "other_starts_relaxed_by_dft_lie_higher_by_eV": [0.63, 0.64, 0.72, 0.78, 0.79], "bonded_neighbours_Å": {"H99": "O71 0.96", "H100": "O82 1.01", "H101": "O61 0.96", "O61": "H101 0.96, Al73 1.76", "O82": "H100 1.01, Al80 1.75, Al54 1.78", "Al54": "O79 1.78, O82 1.78, O56 1.88, O42 1.93, O89 1.96", "Al80": "O69 1.67, O82 1.75, O46 1.79, O76 1.82", "Al73": "O85 1.70, O61 1.76, O57 1.81, O76 1.83", "Al88": "O89 1.73, O56 1.75, O81 1.78, O78 1.82", "Al75": "O89 1.80, O71 1.81, O77 1.82, O79 1.85, O67 1.91", "Al63": "O48 1.81, O79 1.82, O66 1.86, O52 1.86, O77 1.94"}, "gap_eV": {"r²SCAN+rVV10": 4.41, "HSE06-D3(BJ)": 5.43}, "dipole_e_Å": -0.17, "positions_Å": "Al54 9.90 4.70 13.91; O61 11.55 8.04 15.50; Al63 10.73 1.31 13.69; O71 7.02 2.21 15.61; Al73 13.11 8.31 14.74; Al75 8.63 2.67 14.93; Al80 12.75 5.33 14.39; O82 11.09 5.69 14.79; Al88 7.49 5.47 14.79; H99 6.67 2.26 16.50; H100 10.97 6.64 15.09; H101 11.05 8.84 15.70"}, {"state": "AlCl₃(CO)₂", "formula": "AlC₂O₂Cl₃", "bonded_neighbours_Å": {"Al1": "Cl3 2.13, Cl4 2.13, Cl2 2.13, C5 2.20, C7 2.20"}, "bader_charges_e": {"Al1": 2.5, "Cl2": -0.8, "Cl3": -0.8, "Cl4": -0.8, "C5": 1.09, "C7": 1.09}, "homo_lumo_gap_eV": {"r²SCAN+rVV10": 4.82, "HSE06-D3(BJ)": 5.96}, "positions_Å": "Al1 8.43 8.50 8.50; Cl2 9.31 7.20 7.07; Cl3 6.33 8.47 8.82; Cl4 9.66 9.84 9.62; C5 8.18 10.04 6.95; O6 8.05 10.82 6.16; C7 8.70 6.97 10.05; O8 8.83 6.18 10.84"}, {"state": "HCl", "formula": "HCl", "bonded_neighbours_Å": {"H1": "Cl2 1.28"}, "bader_charges_e": {"H1": 0.29, "Cl2": -0.29}}]}, "run_times": ["r²SCAN+rVV10 relaxation in our DFT code, with the learned potential PET-MAD choosing the steps, 27 runs (99 to 109 atoms): 27 to 206 s each on 16 vCPUs (AMD EPYC, AMD EPYC 9755, Intel Xeon, Intel Xeon 6975P-C).", "r²SCAN+rVV10 single point in our DFT code, with a search for lower electronic states, 27 runs (99 to 109 atoms): 36 to 323 s each on 16 vCPUs (AMD EPYC, AMD EPYC 9755, Intel Xeon, Intel Xeon 6975P-C, Intel Xeon Platinum 8259CL).", "search for low forms with the learned potential PET-MAD and D3(BJ), 26 runs (101 to 129 atoms): 808 to 4,868 s each on 16 vCPUs (AMD EPYC, Intel Xeon).", "search for low forms with the learned potential PET-MAD and D3(BJ), 2 runs (99 atoms): 2,168 to 2,262 s each on 32 vCPUs (AMD EPYC).", "rev-vdW-DF2 single point in our DFT code, with a search for lower electronic states, 5 runs (99 to 109 atoms): 28 to 135 s each on 16 vCPUs (AMD EPYC, AMD EPYC 9755, Intel Xeon, Intel Xeon Platinum 8259CL).", "RPBE single point in our DFT code, with a search for lower electronic states, 5 runs (99 to 109 atoms): 24 to 96 s each on 16 vCPUs (AMD EPYC, AMD EPYC 9755, Intel Xeon).", "HSE06-D3(BJ) single point in our DFT code, with a search for lower electronic states (99 atoms): 18 s on one H200.", "ωB97M-V single point in our DFT code, with a search for lower electronic states (99 atoms): 24 s on one H200.", "HSE06-D3(BJ) single point in our DFT code, with a search for lower electronic states, 2 runs (107 to 109 atoms): 13 to 16 s each on one H100.", "ωB97M-V single point in our DFT code, with a search for lower electronic states, 2 runs (107 to 109 atoms): 24 to 27 s each on one H100.", "search for a molecule's low forms with the learned potential OrbMol-v2, 3 runs (2 to 8 atoms): 7 to 21 s each on 8 vCPUs (AMD EPYC).", "r²SCAN+rVV10 relaxation of a molecule in our DFT code, with the learned potential OrbMol-v2 choosing the steps, 3 runs (2 to 8 atoms): 11 to 79 s each on 16 vCPUs (AMD EPYC, Intel Xeon).", "r²SCAN+rVV10 single point of a molecule in our DFT code, with a search for lower electronic states, 3 runs (2 to 8 atoms): 36 to 76 s each on 8 vCPUs (AMD EPYC, Intel Xeon).", "rev-vdW-DF2 single point of a molecule in our DFT code, with a search for lower electronic states, 3 runs (2 to 8 atoms): 18 to 48 s each on 8 vCPUs (AMD EPYC, Intel Xeon).", "RPBE single point of a molecule in our DFT code, with a search for lower electronic states, 3 runs (2 to 8 atoms): 9 to 15 s each on 8 vCPUs (AMD EPYC).", "HSE06-D3(BJ) single point of a molecule in our DFT code, with a search for lower electronic states, 2 runs (2 atoms): 17 to 18 s each on 8 vCPUs (AMD EPYC).", "ωB97M-V single point of a molecule in our DFT code, with a search for lower electronic states, 2 runs (2 atoms): 60 to 92 s each on 8 vCPUs (AMD EPYC).", "HSE06-D3(BJ) single point in our DFT code, with a search for lower electronic states, 2 runs (101 atoms): 112 to 121 s each on 16 vCPUs (AMD EPYC).", "ωB97M-V single point in our DFT code, with a search for lower electronic states, 2 runs (101 atoms): 477 to 789 s each on 16 vCPUs (AMD EPYC, Intel Xeon).", "HSE06-D3(BJ) single point of a molecule in our DFT code, with a search for lower electronic states (8 atoms): 82 s on 16 vCPUs (Intel Xeon).", "ωB97M-V single point of a molecule in our DFT code, with a search for lower electronic states (8 atoms): 178 s on 16 vCPUs (Intel Xeon)."]}